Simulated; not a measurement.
{"formula": "BiRhO3", "space_group": "Pnma", "property": "effective masses", "method": {"name": "r²SCAN without spin–orbit coupling or phonons, as the bare bands' conductivity masses, averaged over each edge's carriers at 300 K", "program": "The DFT code and BoltzTraP2 26.3.1", "known_error": "We have no test on the edges of a gap that may lie between d levels, whose masses depend strongly on the functional."}, "notes": ["A carrier's mass is the harmonic mean over directions.", "The distance to the next band is the least at one k-point, among the states within 0.1 eV of the edge.", "Spin–orbit coupling on its heavy atoms can change the masses markedly.", "Coordinates of k are in the reciprocal axes of the conventional cell.", "The remaining notes are on the crystal's structure and ground state.", "A real form can lie above another if it is made at high pressure or temperature. DFT can also misrank two forms, as r²SCAN puts rutile above anatase, and hcp Co above bcc.", "The ground state's two gaps alone don't show whether spin–orbit coupling has inverted the bands."], "caution": "Some of these results are doubtful; see the notes after them.", "values": {"electron_mass_mₑ": 2.0, "electron_masses_by_direction_mₑ": {"along a": 1.4, "along c": 1.9, "along b": 4.0}, "electron_density_of_states_mass_mₑ": 3.5, "effective_density_of_conduction_states_at_300_K_per_cm3": 1.6e+20, "conduction_bottom_at": "near k = (0, 0.27, 0)", "distance_to_the_next_conduction_band_eV": 0.0, "hole_mass_mₑ": 1.8, "hole_masses_by_direction_mₑ": {"along b": 1.5, "along a": 1.9, "along c": 1.9}, "hole_density_of_states_mass_mₑ": 4.6, "effective_density_of_valence_states_at_300_K_per_cm3": 2.5e+20, "valence_top_at": "near k = (0.32, 0, 0.23)", "distance_to_the_next_valence_band_eV": 0.0}, "structure": {"cell": {"a": 5.853, "b": 7.757, "c": 5.361}, "sites": [["Bi", "4c", 0.063, 0.25, 0.4846], ["Rh", "4a", 0, 0, 0], ["O", "4c", 0.4589, 0.25, 0.6179], ["O", "8d", 0.1865, 0.5428, 0.6723]], "relaxed_in": "r²SCAN", "starting_structure": "a calculated one from the Materials Project"}, "ground_state": {"method": "r²SCAN", "program": "dft", "energy_above_hull_meV_per_atom": 25, "magnetic_order": "none"}, "notes_on_the_results": {"notes": ["The gap of these bands, 0.64 eV, is well under HSE06's with spin–orbit coupling, 1.66, but HSE06 can overstate the gaps of such compounds, so either may be the nearer.", "The remaining notes are on the crystal's structure and ground state.", "Another structure of this formula, one built by analogy with a form of CaRhO₃, in space group Cmcm, lies 25 meV per atom below the crystal.", "In our tests on compounds of Rh, Ir, Pd, Pt or Au with oxygen or a halogen, so narrow a gap in r²SCAN was typically 45 to 65% narrower than HSE06's, which may itself be too wide."]}, "run_times": {"this_property": ["r²SCAN single point with band energies, 6 runs (20 atoms, 96 k-points): from 6 s (bands at 54 k-points) to 34 s (bands at 276 k-points) on 16 vCPUs (AMD EPYC), summing to 2.1 min.", "r²SCAN single point with band energies (20 atoms, 96 k-points, bands at 2 k-points): 14 s on 4 vCPUs (AMD EPYC).", "BoltzTraP2, band interpolation and Boltzmann transport (20 atoms, 7 bands, 633 irreducible k-points): 19 s on 4 vCPUs (AMD EPYC).", "Together these used 37 vCPU-minutes."]}}